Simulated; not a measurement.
{"formula": "C5H8N12O5", "space_group": "P-1", "property": "relaxed structure and formation energy", "method": {"name": "r²SCAN+rVV10", "program": "dft", "known_error": "On molecular and organic crystals with hydrogen in our tests, none with a Hubbard U, it put 14 formation energies 0.1 eV per atom below their measured enthalpies, and made volumes 5% too small, on average. Its competing phases and elements may have used any of our builds. Put on one zero, their energies agreed within 0.13 meV per atom in nine of ten, but about one magnetic run in fifty ended in another state."}, "notes": ["The hull is built from a list of measured and predicted phases of these elements, in the same method. Most of those were relaxed by a learned potential and then loosely by DFT, which in a few left the potential's cell as it was.", "The formation energy leaves out zero-point energy, which matters with so much hydrogen, and in our tests those of compounds rich in N–H bonds lay 0.06 to 0.19 eV per atom below their measured enthalpies.", "The cohesive energy is relative to free atoms, and not to free molecules.", "An organic compound can lie far above the hull and still keep, since its bonds change only over high barriers.", "The groups are judged by their atoms' distances, and leave out bonds to metals.", "A label such as C1 counts that element's sites, in the structure's order.", "The formation energy is relative to graphite, H₂ molecules, O₂ molecules and N₂ molecules.", "Our list of phases has no other structure of this formula, so none was compared.", "In a crystal of molecules, the gap in r²SCAN+rVV10 was typically 35 to 45% narrower than by G₀W₀ in our tests."], "structure": {"cell": {"a": 6.99, "b": 7.415, "c": 12.469, "alpha": 76.47, "beta": 72.37, "gamma": 66.78}, "sites": [["C", "2i", 0.037, 0.4346, 0.3536], ["C", "2i", 0.1625, 0.6292, 0.7154], ["C", "2i", 0.2574, 0.7462, 0.7464], ["C", "2i", 0.4301, 0.4854, 0.1502], ["C", "2i", 0.4296, 0.695, 0.8], ["H", "2i", 0.054, 0.2555, 0.9795], ["H", "2i", 0.1626, 0.976, 0.3772], ["H", "2i", 0.1989, 0.7293, 0.3971], ["H", "2i", 0.2171, 0.2926, 0.0462], ["H", "2i", 0.2444, 0.0613, 0.0316], ["H", "2i", 0.314, 0.221, 0.919], ["H", "2i", 0.3611, 0.8183, 0.2927], ["H", "2i", 0.3732, 0.8039, 0.4266], ["O", "2i", 0.0783, 0.3941, 0.7003], ["O", "2i", 0.2823, 0.1437, 0.4744], ["O", "2i", 0.2811, 0.0221, 0.7543], ["O", "2i", 0.4275, 0.3478, 0.4872], ["O", "2i", 0.4417, 0.0812, 0.1612], ["N", "2i", 0.0111, 0.7171, 0.6529], ["N", "2i", 0.1742, 0.4647, 0.3967], ["N", "2i", 0.1732, 0.9388, 0.7215], ["N", "2i", 0.1981, 0.6781, 0.0602], ["N", "2i", 0.2099, 0.4384, 0.7463], ["N", "2i", 0.206, 0.2078, 0.9947], ["N", "2i", 0.2718, 0.8339, 0.3743], ["N", "2i", 0.2809, 0.7853, 0.0895], ["N", "2i", 0.2875, 0.4882, 0.0972], ["N", "2i", 0.2969, 0.3091, 0.4548], ["N", "2i", 0.4278, 0.6682, 0.1468], ["N", "2i", 0.445, 0.8672, 0.8037]], "relaxed_in": "r²SCAN+rVV10", "before_relaxation": {"source": "a measured one from the Crystallography Open Database", "space_group": "P-1", "cell": {"a": 7.122, "b": 7.519, "c": 12.618, "alpha": 76.12, "beta": 74.83, "gamma": 67.35}, "sites": [["C", "2i", 0.0354, 0.4381, 0.3513], ["C", "2i", 0.1644, 0.625, 0.7165], ["C", "2i", 0.2617, 0.7429, 0.7451], ["C", "2i", 0.428, 0.4845, 0.1491], ["C", "2i", 0.4314, 0.6946, 0.7991], ["H", "2i", 0.0784, 0.248, 0.9819], ["H", "2i", 0.174, 0.9576, 0.381], ["H", "2i", 0.201, 0.746, 0.3969], ["H", "2i", 0.23, 0.273, 0.0366], ["H", "2i", 0.242, 0.0758, 0.0231], ["H", "2i", 0.298, 0.217, 0.925], ["H", "2i", 0.335, 0.827, 0.3054], ["H", "2i", 0.353, 0.812, 0.4241], ["O", "2i", 0.0747, 0.3944, 0.7054], ["O", "2i", 0.2835, 0.1513, 0.4698], ["O", "2i", 0.2884, 0.016, 0.7493], ["O", "2i", 0.4204, 0.3498, 0.4882], ["O", "2i", 0.4393, 0.0815, 0.1656], ["N", "2i", 0.0155, 0.7109, 0.6523], ["N", "2i", 0.1714, 0.4692, 0.3952], ["N", "2i", 0.1778, 0.9314, 0.7174], ["N", "2i", 0.1993, 0.6754, 0.0568], ["N", "2i", 0.209, 0.4388, 0.7511], ["N", "2i", 0.2125, 0.2036, 0.9919], ["N", "2i", 0.2655, 0.8353, 0.3769], ["N", "2i", 0.2801, 0.7807, 0.0876], ["N", "2i", 0.2893, 0.486, 0.0946], ["N", "2i", 0.2944, 0.3141, 0.4526], ["N", "2i", 0.4268, 0.6634, 0.1464], ["N", "2i", 0.4472, 0.8646, 0.8002]]}}, "values": {"formation_energy_eV_per_atom": -0.079, "energy_above_hull_meV_per_atom": 467, "cohesive_energy_eV_per_atom": 4.38, "band_gap_eV": 3.03, "gap_is_direct": false, "least_direct_gap_eV": 3.09, "density_g_per_cm3": 1.87, "volume_Å3_per_atom": 9.35, "magnetic_order": "none", "covalent_groups_of_non_metals_per_formula_unit": {"C5N10O5": 1, "NH4": 2}, "dimensions_of_bonding": 0, "is_polar": false, "nearest_neighbours_Å": {"H–N": 1.03, "O–N": 1.22, "C–N": 1.31, "N–N": 1.31, "C–O": 1.36}, "neighbours": {"C1": "2 N at 1.32 and 1.34 Å and 1 O at 1.36 Å", "C2 and C4": "2 N at 1.31 to 1.37 Å and 1 C at 1.44 to 1.45 Å", "C3 and C5": "1 N at 1.31 to 1.34 Å and 2 C at 1.43 to 1.45 Å", "H1, H4 and H5": "1 N at 1.03 to 1.04 Å, facing 1 N at 1.82 to 1.98 Å (N–H···N 161 to 174°)", "H2, H3, H6 and H7": "1 N at 1.03 Å, facing 1 N at 2.04 to 2.19 Å (N–H···N 138 to 166°)", "H8": "1 N at 1.03 Å, facing 1 O at 1.86 Å (N–H···O 158°)", "O1": "1 C at 1.36 Å and 1 N at 1.39 Å (C–O–N 107°)", "O2, O4 and O5": "1 N at 1.22 to 1.25 Å", "O3": "2 N at 1.34 and 1.44 Å (108° apart)", "N1": "2 C at 1.32 and 1.37 Å (102° apart)", "N2, N9 and N11": "1 C at 1.34 Å and 1 N at 1.33 to 1.34 Å (C–N–N 104 to 118°)", "N3 and N5": "1 C at 1.31 Å and 1 O at 1.34 to 1.39 Å (C–N–O 103 to 108°)", "N4 and N8": "2 N at 1.31 to 1.33 Å (110° apart)", "N6 and N7": "4 H at 1.03 to 1.04 Å", "N10": "2 O at 1.23 and 1.25 Å and 1 N at 1.34 Å", "N12": "2 O at 1.22 and 1.44 Å and 1 C at 1.34 Å"}, "lowest_mixture_of_other_formulas": [{"formula": "NH4HCO3", "space_group": "Pccn", "share_of_atoms": 0.5, "formation_energy_eV_per_atom": -0.965, "structure_is_from": "the Materials Project"}, {"formula": "N2", "space_group": "P4_2/mnm", "share_of_atoms": 0.333, "formation_energy_eV_per_atom": -0.047, "structure_is_from": "the Materials Project"}, {"formula": "C", "share_of_atoms": 0.1}, {"formula": "C3H3O3N3", "space_group": "C2/c", "share_of_atoms": 0.067, "formation_energy_eV_per_atom": -0.711, "structure_is_from": "the Materials Project"}], "energy_above_that_mixture_meV_per_atom": 467}, "measured": ["Measured at an unlisted temperature: a = 7.122 Å, b = 7.519 Å, c = 12.618 Å, α = 76.12°, β = 74.83° and γ = 67.35° (Liu et al., Dalton transactions, 2018; COD 7047924). The relaxed volume is 5.6% smaller. In the measured cell, the relaxed fractional coordinates put every atom but H within 0.09 Å of its measured place, and every H within 0.22 Å. A measured place of H is often rough, above all where it was found with X-rays, which hardly see H and put it too near the atom that it is bonded to.", "Measured: volume 9.91 Å³/atom (296 K, diffraction)."], "notes_on_the_results": {"notes": ["DFT reaches this structure both by itself and after a learned potential has taken the relaxation's first steps. No distortion of lower symmetry was looked for, except any that an order of spins or orbitals brings, so the crystal may be unstable against one.", "Its volume ends 6% smaller than in the measured structure from which it began. The calculation leaves out thermal and zero-point expansion.", "The strongest bonds, judged by their lengths, form separate C₅O₅N₁₀ and NH₄ groups, and the shortest contact between those is H–N at 1.82 Å. Between atoms other than H it is O–O at 2.59 Å.", "The relaxed crystal is itself among the listed phases, and the Materials Project or the COD lists a sample in its space group.", "No moments survive from a start with parallel spins.", "The band gap is indirect, from the zone-boundary point k = (0.5, 0, 0) to the zone-boundary point k = (0, 0.5, 0). The least direct gap lies at a point near k = (0, 0.33, 0.56). Here k is in the reciprocal axes of the conventional cell."]}, "run_times": {"relaxation_and_ground_state": ["The learned potential PET-MAD, first guess at the structure, which DFT may not use (60 atoms): 55 s on 4 vCPUs (AMD EPYC).", "r²SCAN+rVV10 single point, 2 runs (60 atoms, 18 k-points, spin-polarised): 19 to 20 s each on 16 vCPUs (Intel Xeon).", "r²SCAN+rVV10 relaxation, 5 runs (60 atoms): from 15 s (18 k-points, 2 steps) to 45 s (18 k-points, 16 steps) on 16 vCPUs (Intel Xeon), summing to 3.0 min.", "r²SCAN+rVV10 single point with band energies, 2 runs (60 atoms, 18 k-points): 18 s (bands at 59 k-points) and 92 s (bands at 89 k-points) on 16 vCPUs (Intel Xeon).", "Together these used 92 vCPU-minutes."]}}